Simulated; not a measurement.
{"material": "amorphous SiO₂/largely crystalline HfO₂ with an oxide layer of Gd, at 3.6×10¹⁴ cations/cm²", "family": "thinner and thicker dipole layers between amorphous silica and largely crystalline hafnia", "design": {"dopant": "Gd", "codopant": null, "share": 50, "cations": 4}, "added_cations_1e14_per_cm2": {"Gd": 3.63}, "method": "Learned potentials made this structure. NEP89 quenched the two films, and PET-MAD relaxed them, and then, with every mass set to 25 u, melted the middle of the stack at 5000 K, held it at 3200 K for 4.5 ps, cooled it to 1400 K in 9 ps and then to 100 K, and relaxed it. r²SCAN in VASP at 420 eV (PAW, Γ point, dipole correction) then relaxed it for up to 12 steps, towards 0.12 eV/Å. Atoms tagged 0 stayed where the potentials put them, and those tagged 2 moved as one body. A threshold shift is the vacuum step of a blank, which is the same stack with a layer of HfO₂, less this stack's. The learned potential is poor for open 4f shells, so it melted Y in place of Gd, and only the DFT relaxation tells the two apart. There Gd is trivalent, with its 4f electrons held in the core, so their levels are left out of the gap. Our DFT code has no PAW file of Eu, Gd or Yb with 4f in the core, so VASP calculated these cells. The undoped ones are our DFT code's. The blank's layer has as many cations as this one. What HSE06 adds to the blank is taken from a blank with eight. No cell was tested for whether bonds still join the silica to the hafnia.", "check_against_measurements": "At this dose the method failed its check. With La, Al and Y, mean shifts from the blank were 0.165 V off, where predicting no shift gives 0.166, though the three came out in the measured order. From the stack with no layer, which wasn't the check's zero, they were 0.05 V off. The measured values were interpolated or scaled from other doses, and the other elements and quantities are unchecked at this one. Measured with Gd alone, in other stacks: about −0.35 V from a cap of unknown dose, though +0.11 V without the gate's silicon overlayer (Caraveo-Frescas et al., Applied Physics Letters, 2012).", "limits": "There is no silicon channel, gate metal or fixed charge, and the layer was put at the interface by hand. The potentials have no explicit long-range electrostatics. PET-MAD's energies favour large dipoles more than r²SCAN's do, so it probably exaggerates differences between layers. The slab's free faces can set its gap. The melt's height is fixed by an assumed volume for each oxide, which the added thickness mostly repeats.", "note": "This is one small glass. Its step scatters from glass to glass by 0.6 to 1.2 V, depending on the layer, so only the mean of many is a prediction. A state's shares are of its weight inside VASP's PAW spheres, and another division would give other shares.", "zero_of_the_shifts": "The blank only adds HfO₂ to HfO₂, which should shift nothing, yet its vacuum step lies 0.21 ± 0.05 V from that of the stack with no layer, for an unknown cause. So the zero of these shifts is unsure by about that much, and those from the blank were mostly more negative than the measured ones.", "threshold_shift_of_all_cells_V": {"mean": -0.266, "standard_error": 0.08, "cells": 127, "mean_from_the_stack_with_no_layer": -0.051}, "r2SCAN": {"vacuum_step_hafnia_less_silica_eV": -1.358, "slab_gap_eV": 4.02, "highest_filled_state_shares": {"Si": 0.0, "O": 0.89, "Hf": 0.08, "Gd": 0.03}, "lowest_empty_state_shares": {"Si": 0.0, "O": 0.15, "Hf": 0.85, "Gd": 0.0}, "threshold_shift_V": 0.756, "largest_force_left_eV_per_angstrom": 0.537, "dopants": {"Gd": {"effective_coordination_number": 5.55, "oxygen_bond_angstrom": 2.319, "share_of_its_oxygens_on_Si": 0.6, "share_of_its_oxygens_on_Hf": 0.55}}, "Si_O_Si_bridges": 42, "oxygens_on_one_Si": 12, "O_O_bonds": 0}, "structure_from_the_learned_potentials": {"cell_angstrom": [10.5, 10.5, 27.0], "elements": "Si Si O O O O O Si O O Si O O O Si O O O Si O O Si Si O O O O Si O O O O Si O Si O Si O Si O O O O O Si O Si Si Si O O Si Si O O O O O O Si O O O O O Si O Si Si O Si O O O O Hf O Hf Hf Hf O O O O O O Hf Hf Hf O O O Hf Hf Hf O O O O O Hf O O O O Hf Hf O O Hf O Hf O O O Hf Hf O O O Hf Hf O O Hf O Hf Hf O Hf O Hf O O O O O O O O O O O O O O Gd Gd O O Gd O Gd O", "tags": "0001110101000000110010010001101100011110110111111000000001011011000101102221221221121121121221121121222211112222121212121211112221221111111122221111111111", "positions_angstrom": [[7.484, 8.54, 5.999], [7.099, 0.85, 5.988], [1.597, 6.34, 5.657], [5.761, 0.327, 11.924], [5.35, 3.305, 11.813], [8.293, 10.124, 11.297], [4.735, 9.194, 8.666], [2.986, 8.825, 11.666], [6.748, 2.186, 5.121], [2.946, 10.414, 12.019], [2.865, 2.581, 6.124], [6.34, 3.605, 7.232], [8.898, 7.745, 6.046], [1.711, 3.65, 5.687], [1.023, 4.974, 6.298], [5.766, 0.5, 6.887], [5.376, 5.786, 11.645], [7.986, 3.44, 13.537], [5.43, 6.338, 5.763], [4.28, 2.982, 5.484], [7.618, 2.064, 11.249], [6.027, 9.98, 8.138], [9.657, 0.68, 7.818], [9.861, 3.036, 11.392], [5.428, 6.012, 7.378], [2.886, 7.628, 7.614], [1.308, 4.886, 7.9], [5.245, 4.5, 10.69], [1.137, 6.353, 10.264], [9.919, 5.189, 6.107], [6.646, 0.327, 9.391], [10.135, 6.396, 12.436], [6.574, 5.019, 8.015], [10.076, 2.051, 8.612], [5.82, 3.424, 5.691], [1.477, 3.225, 9.903], [6.978, 0.633, 10.956], [0.687, 0.705, 11.089], [0.497, 7.261, 11.433], [6.456, 7.503, 5.333], [3.244, 1.503, 10.074], [9.826, 4.61, 9.409], [7.07, 8.876, 7.547], [1.546, 8.203, 12.269], [8.683, 2.528, 12.41], [6.443, 4.688, 9.577], [9.076, 6.743, 13.639], [2.191, 1.209, 11.311], [8.71, 9.036, 10.058], [3.097, 2.569, 7.723], [2.08, 8.963, 5.528], [1.762, 10.338, 6.358], [2.645, 7.499, 6.009], [8.332, 1.097, 7.008], [2.472, 10.2, 7.802], [7.482, 9.965, 5.187], [10.321, 6.966, 8.057], [2.688, 8.682, 10.049], [4.007, 6.961, 5.32], [0.419, 5.723, 8.962], [4.224, 8.218, 12.34], [2.395, 1.121, 5.603], [9.31, 9.937, 8.831], [3.93, 4.118, 9.769], [0.201, 0.15, 6.687], [9.241, 6.435, 6.936], [7.943, 5.784, 7.627], [10.358, 3.118, 9.847], [3.154, 8.936, 8.536], [7.507, 8.037, 10.14], [2.959, 2.917, 9.295], [5.884, 4.93, 5.035], [5.917, 4.1, 19.949], [5.919, 7.601, 19.942], [8.444, 0.607, 20.143], [8.272, 9.148, 15.678], [8.442, 7.605, 20.14], [4.66, 0.6, 21.526], [6.005, 0.756, 17.852], [9.91, 4.103, 21.538], [3.19, 7.597, 20.133], [1.8, 1.063, 15.923], [1.797, 7.168, 16.031], [0.67, 0.613, 19.944], [4.818, 5.668, 17.637], [9.498, 7.955, 16.865], [4.662, 4.098, 21.531], [4.446, 1.701, 12.806], [0.808, 7.498, 17.675], [5.95, 2.352, 21.906], [6.638, 9.02, 14.196], [0.666, 4.101, 19.955], [9.91, 7.604, 21.527], [8.572, 5.983, 16.662], [1.056, 4.045, 17.741], [3.511, 2.346, 21.96], [7.246, 2.335, 18.283], [4.485, 8.047, 16.479], [0.702, 9.355, 21.889], [10.053, 8.453, 10.828], [2.079, 9.351, 20.422], [0.668, 7.599, 19.944], [3.194, 0.604, 20.135], [3.512, 9.348, 21.947], [9.282, 8.4, 13.977], [0.69, 0.751, 17.453], [6.121, 4.087, 17.819], [7.387, 4.24, 16.232], [8.761, 5.858, 21.959], [9.914, 0.604, 21.529], [5.921, 0.611, 19.947], [2.074, 2.351, 20.434], [9.437, 5.843, 14.902], [5.95, 9.352, 21.893], [4.749, 2.852, 14.438], [7.326, 5.853, 20.431], [3.534, 2.031, 15.935], [8.442, 4.104, 20.152], [2.065, 5.866, 18.31], [3.512, 5.853, 21.957], [5.873, 7.478, 17.816], [7.329, 9.355, 20.43], [1.873, 2.272, 18.342], [4.036, 0.458, 14.384], [5.092, 9.597, 15.289], [4.353, 0.265, 16.899], [4.659, 7.598, 21.521], [2.074, 5.848, 20.434], [8.763, 9.354, 21.958], [3.37, 5.974, 16.199], [0.701, 5.855, 21.905], [7.326, 2.354, 20.436], [6.854, 0.322, 15.997], [10.142, 5.57, 17.734], [6.757, 9.356, 18.262], [2.543, 4.019, 16.292], [7.242, 5.888, 18.344], [2.57, 2.284, 12.443], [9.511, 0.191, 16.265], [1.408, 9.413, 18.127], [8.762, 2.353, 21.965], [5.95, 5.852, 21.898], [0.702, 2.35, 21.908], [3.191, 4.1, 20.149], [9.246, 1.33, 13.42], [10.178, 2.751, 16.938], [8.566, 2.243, 15.588], [10.217, 10.078, 12.62], [7.154, 7.473, 16.276], [7.552, 6.456, 13.199], [6.304, 7.872, 12.067], [4.494, 5.767, 14.676], [5.991, 4.695, 13.626], [4.845, 2.632, 17.393]]}, "structure_after_r2SCAN": {"cell_angstrom": [10.5, 10.5, 27.0], "elements": "Si Si O O O O O Si O O Si O O O Si O O O Si O O Si Si O O O O Si O O O O Si O Si O Si O Si O O O O O Si O Si Si Si O O Si Si O O O O O O Si O O O O O Si O Si Si O Si O O O O Hf O Hf Hf Hf O O O O O O Hf Hf Hf O O O Hf Hf Hf O O O O O Hf O O O O Hf Hf O O Hf O Hf O O O Hf Hf O O O Hf Hf O O Hf O Hf Hf O Hf O Hf O O O O O O O O O O O O O O Gd Gd O O Gd O Gd O", "tags": "0001110101000000110010010001101100011110110111111000000001011011000101102221221221121121121221121121222211112222121212121211112221221111111122221111111111", "positions_angstrom": [[7.484, 8.54, 5.999], [7.099, 0.85, 5.988], [1.597, 6.34, 5.657], [5.759, 0.36, 11.859], [5.395, 3.366, 11.718], [8.276, 10.002, 11.324], [4.735, 9.194, 8.666], [2.98, 8.826, 11.716], [6.748, 2.186, 5.121], [2.741, 10.388, 11.999], [2.865, 2.581, 6.124], [6.34, 3.605, 7.232], [8.898, 7.745, 6.046], [1.711, 3.65, 5.687], [1.023, 4.974, 6.298], [5.766, 0.5, 6.887], [5.228, 5.9, 11.468], [7.974, 3.292, 13.391], [5.43, 6.338, 5.763], [4.28, 2.982, 5.484], [7.727, 1.99, 11.082], [6.027, 9.98, 8.138], [9.657, 0.68, 7.818], [9.908, 3.082, 11.374], [5.428, 6.012, 7.378], [2.886, 7.628, 7.614], [1.308, 4.886, 7.9], [5.204, 4.552, 10.609], [1.259, 6.369, 10.166], [9.919, 5.189, 6.107], [6.674, 0.282, 9.378], [10.137, 6.286, 12.181], [6.574, 5.019, 8.015], [10.076, 2.051, 8.612], [5.82, 3.424, 5.691], [1.484, 3.21, 9.884], [7.035, 0.564, 10.926], [0.586, 0.752, 11.075], [0.588, 7.228, 11.34], [6.456, 7.503, 5.333], [3.233, 1.5, 10.105], [9.835, 4.624, 9.4], [7.07, 8.876, 7.547], [1.643, 8.036, 12.293], [8.739, 2.449, 12.286], [6.455, 4.684, 9.567], [9.07, 6.583, 13.364], [2.077, 1.238, 11.294], [8.832, 9.02, 10.066], [3.097, 2.569, 7.723], [2.08, 8.963, 5.528], [1.762, 10.338, 6.358], [2.645, 7.499, 6.009], [8.332, 1.097, 7.008], [2.472, 10.2, 7.802], [7.482, 9.965, 5.187], [10.321, 6.966, 8.057], [2.82, 8.632, 10.102], [4.007, 6.961, 5.32], [0.429, 5.726, 8.946], [4.216, 8.421, 12.666], [2.395, 1.121, 5.603], [9.343, 9.952, 8.842], [3.915, 4.13, 9.704], [0.201, 0.15, 6.687], [9.241, 6.435, 6.936], [7.943, 5.784, 7.627], [10.365, 3.125, 9.823], [3.154, 8.936, 8.536], [7.698, 7.919, 10.035], [2.958, 2.905, 9.285], [5.884, 4.93, 5.035], [6.031, 3.696, 19.388], [6.033, 7.196, 19.381], [8.558, 0.202, 19.582], [8.056, 8.86, 15.548], [8.555, 7.2, 19.579], [4.774, 0.196, 20.965], [5.98, 0.39, 17.292], [10.024, 3.698, 20.977], [3.304, 7.193, 19.572], [1.729, 0.597, 15.422], [1.686, 6.871, 15.528], [0.784, 0.209, 19.384], [4.8, 5.26, 17.056], [9.371, 7.563, 16.605], [4.776, 3.694, 20.971], [4.449, 1.77, 12.648], [0.756, 7.131, 17.207], [6.064, 1.948, 21.345], [6.53, 8.744, 14.014], [0.78, 3.696, 19.394], [10.024, 7.199, 20.966], [8.576, 5.619, 16.269], [1.05, 3.643, 17.263], [3.625, 1.942, 21.4], [7.283, 1.976, 17.725], [4.39, 7.682, 16.067], [0.816, 8.95, 21.328], [10.219, 8.513, 10.81], [2.192, 8.946, 19.861], [0.782, 7.195, 19.384], [3.308, 0.199, 19.575], [3.625, 8.944, 21.386], [9.203, 8.194, 13.805], [0.683, 0.338, 17.006], [6.053, 3.698, 17.325], [7.287, 3.972, 15.769], [8.874, 5.454, 21.399], [10.028, 0.2, 20.969], [6.035, 0.206, 19.386], [2.188, 1.946, 19.874], [9.433, 5.552, 14.524], [6.064, 8.947, 21.333], [4.778, 2.751, 14.326], [7.44, 5.448, 19.87], [3.425, 1.686, 15.65], [8.556, 3.699, 19.591], [2.104, 5.51, 17.774], [3.626, 5.449, 21.397], [5.833, 7.044, 17.26], [7.443, 8.95, 19.869], [2.041, 1.865, 17.748], [4.017, 0.421, 14.086], [4.74, 9.164, 14.682], [4.32, -0.194, 16.431], [4.773, 7.193, 20.96], [2.188, 5.443, 19.873], [8.877, 8.949, 21.397], [3.228, 5.652, 15.727], [0.815, 5.451, 21.345], [7.44, 1.95, 19.876], [6.913, 0.212, 15.546], [10.175, 5.165, 17.292], [6.895, 8.938, 17.52], [2.467, 3.672, 15.801], [7.218, 5.467, 17.86], [2.541, 2.312, 12.418], [9.523, -0.245, 15.905], [1.453, 9.002, 17.642], [8.876, 1.948, 21.404], [6.064, 5.447, 21.337], [0.816, 1.946, 21.348], [3.305, 3.695, 19.588], [9.258, 1.232, 13.28], [10.198, 2.302, 16.645], [8.422, 1.905, 15.358], [10.388, 9.999, 12.784], [7.084, 6.939, 15.743], [7.561, 6.314, 12.855], [6.311, 7.782, 11.832], [4.279, 5.648, 14.166], [6.084, 4.627, 13.563], [4.805, 2.173, 17.084]]}, "run_times": ["melt and quench of 2 cells with the learned potential PET-MAD, 64 runs (154 atoms): 1,945 to 4,539 s each on 4 vCPUs (AMD EPYC, Intel Xeon).", "r²SCAN relaxation in VASP, 128 runs (154 atoms): 628 to 22,147 s each on 16 vCPUs (AMD EPYC, Intel Xeon).", "HSE06 single point in VASP, 4 runs (154 atoms): 990 to 1,889 s each on 16 vCPUs (AMD EPYC)."]}